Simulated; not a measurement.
{"formula": "BaSi2P2", "space_group": "P4_2mc", "property": "point defect", "of": {"defect": "C on P's site"}, "method": {"name": "r²SCAN supercell at one k-point, searched from several starting structures in PBEsol, corrected for its size, and set against HSE06's band edges", "program": "VASP 6.6.1, with our DFT code for the band edges and the permittivity, and pydefect 0.10.1 for the correction", "known_error": "Twenty-four acceptors' levels were 0.26 eV from measured ones on average, and mostly too deep; formation energies were 0.5 eV off for Schottky and Frenkel pairs, nearly all in halides, and a like calculation of neutral oxygen vacancies was 0.8 eV off."}, "notes": ["Charges from +1 to −1 were calculated, in a supercell of 60 atoms whose images lie 10.6 Å apart. There, at one mean-value k-point, away from Γ, VASP relaxed nine defect structures with PBEsol, and then, with r²SCAN, the best at each charge that the defect held. A relaxation stops, often at its first step in the second functional, once it is predicted to gain under 4 meV more in the first or 8 meV in the second, and that gain is counted. One that runs out of steps may have up to 50 meV left. The size correction (after Kumagai and Oba) uses a static permittivity of 14.7 to 16.7 by axis.", "Only the nearest neighbours are listed, so longer bonds may be left out."], "caution": "Some of these results are doubtful; see the notes after them.", "structure": {"cell": {"a": 7.509, "c": 8.347}, "sites": [["Ba", "2a", 0, 0, 0], ["Ba", "2c", 0, 0.5, 0.0302], ["Si", "4e", 0.1671, 0.5, 0.6136], ["Si", "4e", 0.3347, 0.5, 0.3704], ["P", "8f", 0.2382, 0.257, 0.7578]], "relaxed_in": "r²SCAN", "starting_structure": "a guess, made by putting other elements into another crystal's structure, and relaxing or resizing it with learned potentials"}, "values": {"host_band_gap_eV": 1.34, "stable_charges": [0, -1], "transition_levels": [{"charges": "0/-1", "above_valence_band_eV": 0.21, "below_conduction_band_eV": 1.12}], "formation_energy_with_fermi_level_at_valence_band_top_eV": {"0": 2.95, "-1": 3.17}, "formation_energy_with_fermi_level_in_mid_gap_eV": 2.5, "growth_for_these_energies": {"favours_the_defect": "most", "chemical_potentials_from_elements_at_0_K_eV": {"C": -0.6, "P": -0.77}, "in_equilibrium_with": ["elemental Si", "solid SiC from the Materials Project", "solid Ba₃Si₂P₄ (structure by analogy)"]}, "unpaired_electrons": {"0": 1, "-1": 0}, "capture_of_a_carrier": {"charge_before": 0, "captures": "electron", "zero_phonon_line_eV": 1.12, "relaxation_energy_eV": 0.39, "mean_phonon_energy_meV": 31, "huang_rhys_factor": 12.6, "classical_barrier_to_nonradiative_capture_eV": 0.35, "emission_peak_if_radiative_eV": 0.74, "emission_width_at_300_K_eV": 0.35}}, "ground_state": {"method": "r²SCAN", "program": "our DFT code", "energy_above_hull_meV_per_atom": 0, "magnetic_order": "none"}, "notes_on_the_results": {"notes": ["Aligned by the mean electrostatic potential, HSE06's valence-band top lies 0.26 eV below r²SCAN's, and its conduction-band bottom 0.20 eV above r²SCAN's, whose gap is 0.87 eV with the supercell's settings. Unless it is said below, a deep level stays put while those edges move, so its depth changes by that edge's shift.", "No positive state was found to be stable in the gap (though the crossing (+1/0) lies only 0.36 eV inside the valence band).", "At a charge of −1, it has 2 Si at 1.83 Å, where P had 2 Si at 2.25 Å. At a charge of 0, with one unpaired electron and 56% of the atoms' spin on one C, it has 2 Si at 1.85 Å, where P had 2 Si at 2.25 Å, and lies 0.5 Å off the site.", "At a charge of 0 the defect can capture an electron from the conduction-band bottom, which frees 1.12 eV. The atoms then move, by 5.1 amu^½ Å in mass-weighted distance, and give 0.39 eV to phonons, so the emission peaks at 0.74 eV. Of that relaxation, 0.07 eV is the correction for the cell's size, mostly for the ions' polarisation beyond it. The motion and its forces are only those within the cell. By the forces that set off that motion, the phonons' mean energy is 31 meV, and so the Huang–Rhys factor is 13. That makes the band 0.26 eV wide at half its height in the cold, and 0.35 eV at 300 K. The two states' parabolas cross 0.35 eV up, which is the classical barrier to capture without light. Any error in HSE06's gap passes into these energies. Stiff modes rule the phonons' mean energy, so the Huang–Rhys factor is a lower bound. In our tests in GaN, this method's emission peaks were 0.15 to 0.9 eV too low.", "These numbers aren't settled, and are only for information. With the Fermi level at the valence-band top, the formation energy came out at 3.32 eV at a charge of +1.", "The remaining notes are on the crystal's structure and ground state.", "At its size, the gap in r²SCAN is typically 20 to 40% too narrow, by our tests, and can be under half the real one."]}, "run_times": {"this_property": ["Our DFT code, r²SCAN single point (20 atoms, 3×3×3 k-mesh): 17 s on 4 vCPUs (Intel Xeon).", "Our DFT code, HSE06 single point with band energies (20 atoms, 32 k-points, bands at 2 k-points): 4.5 min on 16 vCPUs (Intel Xeon).", "Our DFT code, r²SCAN single point with band energies (20 atoms, 54 k-points, bands at 4 k-points): 25 s on 4 vCPUs (Intel Xeon).", "Our DFT code, r²SCAN DFPT Γ-point phonons, permittivity and Born charges with their ground state (20 atoms, 48 k-points, further k-points of its own for the field's response): 1.7 min on 16 vCPUs (AMD EPYC).", "pydefect, finite-size charge corrections, 38 runs: 2 to 3 s each on 4 vCPUs, summing to 1.7 min.", "Its runs, timed or not, include those on the perfect crystal, and any on an element, but not those behind its hull of competing phases."]}}